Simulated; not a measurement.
{"formula": "Rb3Tl3SrBr8", "space_group": "R-3m", "property": "orbital make-up of the electronic states", "method": {"name": "r²SCAN+rVV10, with Löwdin's projections of the states", "program": "our DFT code", "known_error": "In our tests on 61 crystals, our DFT code and VASP agreed within 0.05 eV on a centre and 1 point on a share nine times in ten, but another choice of orbitals often changes a share by 10 to 60% of itself, and typically moves a centre by 0.1 eV, or by 0.3 for an early metal's d and 0.7 for a metal's p."}, "notes": ["Our DFT code projects the states on free atoms' orbitals, made orthogonal by Löwdin's method, and our own script averages over energy, so counts and shares are approximate.", "A shell's centre is the mean energy of the middle 80% of its filled states, over all its element's atoms, and its marks are the means around their 10% and 90% points. Its count includes its share of the bonds, so a formally empty shell has one too.", "Energies are from the valence-band top, and states are counted down to −17 eV. A shell may have gaps between its marks, so its centre is a mean and needn't be a level. Weight in a distant band can pull a mark far out, and the centre too.", "The shares of the highest filled and the lowest empty state are means over any states that are degenerate with them. Those within 0.3 eV can differ, since a flatter band nearby can outweigh that state.", "The rest of the states lies in shells that aren't named, such as most elements' outer s, or in no orbital, as between the atoms. Most metals' empty p shells aren't projected on, so their neighbours' counts and shares take in part of that weight.", "The empty d shell of Sr is projected on for the shares, and not for the counts.", "The d shell of Sr is wide enough to take in part of the neighbours' states, so its weight in the filled states can be too high.", "These states are calculated without spin–orbit coupling, which would split Br 4p, Rb 4p and Tl 6p.", "The remaining notes are on the crystal's structure and ground state.", "Without spin–orbit coupling, the gap in r²SCAN+rVV10 of a halide of Tl or Pb is typically about 10% too narrow.", "With spin–orbit coupling a gap in r²SCAN+rVV10 is usually too narrow, so it needn't be nearer the real one than the gap without."], "values": {"filled_shells": {"Rb 4p": {"electrons_per_atom": 6.0, "centre_eV": -9.46, "lower_mark_eV": -9.5, "upper_mark_eV": -9.4}, "Tl 6s": {"electrons_per_atom": 2.0, "centre_eV": -3.21, "lower_mark_eV": -4.1, "upper_mark_eV": -0.1}, "Tl 6p": {"electrons_per_atom": 0.8, "centre_eV": null, "lower_mark_eV": null, "upper_mark_eV": -1.3}, "Br 4p": {"electrons_per_atom": 5.6, "centre_eV": -1.3, "lower_mark_eV": -2.2, "upper_mark_eV": -0.6}}, "shares_within_0.3_eV_of_the_valence_band_top_percent": {"Br 4p": 70, "Tl 6s": 27, "Sr 4d": 1, "the rest": 2}, "shares_within_0.3_eV_of_the_conduction_band_bottom_percent": {"Tl 6p": 67, "Br 4p": 4, "the rest": 29}, "shares_of_the_highest_filled_state_percent": {"Br 4p": 74, "Tl 6s": 25, "the rest": 1}, "shares_of_the_lowest_empty_state_percent": {"Tl 6p": 64, "Br 4p": 3, "the rest": 33}}, "structure": {"cell": {"a": 9.384, "c": 23.75}, "sites": [["Rb", "9d", 0.5, 0, 0.5], ["Tl", "9e", 0.5, 0, 0], ["Sr", "3a", 0, 0, 0], ["Br", "6c", 0, 0, 0.2522], ["Br", "18h", 0.1531, 0.8469, 0.0741]], "relaxed_in": "r²SCAN+rVV10", "starting_structure": "a calculated one from the Alexandria database"}, "ground_state": {"method": "r²SCAN+rVV10", "program": "our DFT code", "energy_above_hull_meV_per_atom": 40, "magnetic_order": "none"}, "notes_on_the_results": {"notes": ["Part of Tl 6p lies far down, among the s bands, which pull its lower mark down to −13.5 eV, and can pull its centre too, which comes out at −3.47 eV, so neither is given as a value.", "The highest energy at which Rb 4p holds most of the states is −9.36 eV, and the next band begins 5.20 eV above that."]}, "run_times": {"this_property": ["Our DFT code, r²SCAN+rVV10 single point with density of states, 2 runs (15 atoms, 4×4×4 k-mesh, 8×8×8 k-mesh for the density of states): 22 to 77 s each on 16 vCPUs.", "Of these, the runs added for the analysis of the shells (methods run: r²SCAN+rVV10) used 5.9 vCPU-minutes.", "Of these, the runs added for the analysis of the band edges (methods run: r²SCAN+rVV10) used 21 vCPU-minutes.", "A calculation may also rest on runs that weren't added for it."]}}